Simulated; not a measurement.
{"formula": "Pd5Cu5B2", "space_group": "F-43m", "property": "Bader charges", "method": {"name": "r²SCAN, with Bader's analysis of the density", "program": "our DFT code", "known_error": "In our tests on over 100 crystals, our DFT code's and VASP's mean charges of an element differed by 0.01 e in the median, and by about 0.3 e at most, in perchlorates, where our DFT code's match a calculation with all the electrons."}, "notes": ["Sites are numbered by element in the order of the structure's list, and are given only where an element's atoms differ by 0.05 e or more.", "A Bader charge is not an oxidation state: in a salt it's usually smaller, and in an alloy it also counts how the atoms share the space.", "Our own script averages the atoms' charges, and gives any maximum of the density on a bond between two like atoms of a non-metal or metalloid to those atoms.", "Electrons between the atoms, as in an electride, count as an atom's unless the density has a maximum there."], "structure": {"cell": {"a": 10.517}, "sites": [["Pd", "16e", 0.1549, 0.1549, 0.1549], ["Pd", "24f", 0.3055, 0, 0], ["Cu", "16e", 0.9167, 0.9167, 0.9167], ["Cu", "24g", 0.5763, 0.25, 0.25], ["B", "16e", 0.362, 0.362, 0.362]], "relaxed_in": "r²SCAN", "starting_structure": "a measured one from the Crystallography Open Database"}, "values": {"mean_charges_e": {"Pd": -0.21, "Cu": 0.14, "B": 0.17}, "charges_of_unlike_sites_e": {"Cu1": 0.07, "Cu2": 0.19}, "mean_basin_volumes_Å3": {"Pd": 15.0, "Cu": 11.4, "B": 6.9}}, "ground_state": {"method": "r²SCAN", "program": "our DFT code", "energy_above_hull_meV_per_atom": 27, "magnetic_order": "none"}, "run_times": {"this_property": ["Our DFT code, r²SCAN single point with Bader charges (24 atoms, 7×7×7 k-mesh): 83 s on 4 vCPUs (AMD EPYC)."]}}